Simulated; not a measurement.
{"formula": "Co2AlO4", "space_group": "Imma", "property": "band gap", "method": {"name": "HSE06, without phonons or spin–orbit coupling", "program": "dft", "known_error": "In our tests on 44 magnetic insulators of 3d metals, HSE06 missed the measured gap, mostly an edge of absorption, by 0.7 eV on average, and was usually too wide."}, "notes": ["Whether the gap is direct is judged in the zone of the magnetic cell, which is twice as large as the crystal's primitive cell and folds its bands.", "Excitations within a partly filled d shell can absorb light far below this gap.", "The remaining notes are on the crystal's structure and ground state.", "r²SCAN+U can choose the wrong magnetic order, or give one to a crystal that really has none."], "values": {"band_gap_eV": 3.24, "gap_type": "direct", "least_direct_gap_eV": 3.24, "sizes_of_the_largest_moments_within_atomic_spheres_μB": {"Co": 2.49}}, "structure": {"cell": {"a": 5.706, "b": 5.75, "c": 8.087}, "sites": [["Co", "4a", 0, 0, 0], ["Co", "4e", 0, 0.25, 0.6271], ["Al", "4c", 0.25, 0.25, 0.25], ["O", "8h", 0, 0.0308, 0.2379], ["O", "8i", 0.2238, 0.25, 0.0157]], "relaxed_in": "r²SCAN+U (U = 2.3 eV on Co)", "starting_structure": "a calculated one from the Materials Project"}, "ground_state": {"method": "r²SCAN+U", "program": "dft", "energy_above_hull_meV_per_atom": 0, "band_gap_eV": 2.28, "magnetic_order": "antiferromagnetic"}, "run_times": {"this_property": ["HSE06 single point with band energies (28 atoms, 30 k-points, bands at 7 k-points, spin-polarised): 2.0 min on 16 vCPUs (AMD EPYC)."]}}